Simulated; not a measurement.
{"formula": "Y3Rh8Pd", "space_group": "R3m", "property": "relaxed structure and formation energy", "method": {"name": "r²SCAN", "program": "dft", "known_error": "On alloys and other crystals with few anions or none in our tests, it missed measured formation enthalpies by 0.05 eV per atom and volumes by 1.5% on average. Its competing phases and elements may have used any of our builds. Put on one zero, their energies agreed within 0.13 meV per atom in nine of ten, but about one magnetic run in fifty ended in another state."}, "notes": ["A learned potential took the relaxation's first steps, and DFT finished it. No distortion of lower symmetry was looked for, except any that an order of spins or orbitals brings, so the crystal may be unstable against one.", "The hull is built from a list of measured and predicted phases of these elements, in the same method. Most of those were relaxed by a learned potential and then loosely by DFT, which in a few left the potential's cell as it was.", "In our tests the cohesive energies of 22 transition metals missed by 0.4 eV per atom on average, and a compound carries its elements' errors in proportion.", "The states at the Fermi level are averaged over about 0.1 eV.", "A label such as Y1 counts that element's sites, in the structure's order.", "The formation energy is relative to hcp Y (ferromagnetic in r²SCAN, unlike the real metal; the moments lower that metal by about 40 meV per Y atom), fcc Rh and fcc Pd (ferromagnetic in r²SCAN, unlike the real metal; the moments lower that metal by about 10 meV per Pd atom).", "Our list of phases has no other structure of this formula, so none was compared."], "caution": "Some of these results are doubtful; see the notes after them.", "structure": {"cell": {"a": 5.249, "c": 25.712}, "sites": [["Y", "3a", 0, 0, 0], ["Y", "3a", 0, 0, 0.1309], ["Y", "3a", 0, 0, 0.5179], ["Rh", "3a", 0, 0, 0.3183], ["Rh", "3a", 0, 0, 0.8189], ["Rh", "9b", 0.1669, 0.8331, 0.4015], ["Rh", "9b", 0.167, 0.833, 0.9027], ["Pd", "3a", 0, 0, 0.64]], "relaxed_in": "r²SCAN", "before_relaxation": {"source": "a calculated one from the Alexandria database", "space_group": "R3m", "cell": {"a": 5.288, "c": 25.967}, "sites": [["Y", "3a", 0, 0, 0], ["Y", "3a", 0, 0, 0.1308], ["Y", "3a", 0, 0, 0.5168], ["Rh", "3a", 0, 0, 0.3186], ["Rh", "3a", 0, 0, 0.8189], ["Rh", "9b", 0.1668, 0.8332, 0.4017], ["Rh", "9b", 0.1673, 0.8327, 0.9025], ["Pd", "3a", 0, 0, 0.6382]]}}, "values": {"formation_energy_eV_per_atom": -0.571, "energy_above_hull_meV_per_atom": 59, "cohesive_energy_eV_per_atom": 5.57, "band_gap_eV": 0.0, "states_at_fermi_level_per_eV_per_atom": 0.89, "unenhanced_sommerfeld_coefficient_mJ_per_K2_per_mol_of_atoms": 2.1, "density_g_per_cm3": 9.71, "volume_Å3_per_atom": 17.04, "magnetic_order": "ferromagnetic", "kind_of_order_is_decided_in_this_method": false, "net_moment_μB_per_formula_unit": 0.64, "dimensions_of_bonding": 3, "is_polar": true, "nearest_neighbours_Å": {"Rh–Rh": 2.6, "Rh–Pd": 2.87, "Y–Rh": 2.93}, "neighbours": {"Y1": "12 Rh (3 at 2.93, 3 at 3.06 and 6 at 3.16 Å), 3 Pd at 3.11 Å and 1 Y at 3.37 Å", "Y2": "12 Rh (9 at 3.08 and 3 at 3.10 Å) and 4 Y (3 at 3.33 and 1 at 3.37 Å)", "Y3": "12 Rh (6 at 2.94, 3 at 3.14 and 3 at 3.35 Å), 1 Pd at 3.14 Å and 3 Y at 3.33 Å", "Rh1": "6 Rh (3 at 2.60 and 3 at 2.62 Å), 3 Pd at 3.05 Å and 3 Y at 3.06 Å [icosahedron]", "Rh2": "6 Rh at 2.64 Å and 6 Y (3 at 3.08 and 3 at 3.14 Å) [icosahedron]", "Rh3": "6 Rh (3 at 2.62, 2 at 2.63 and 1 at 2.64 Å), 1 Pd at 2.87 Å and 5 Y (2 at 3.08, 2 at 3.16 and 1 at 3.35 Å) [icosahedron]", "Rh4": "6 Rh at 2.60 to 2.64 Å, 4 Y (1 at 2.93, 2 at 2.94 and 1 at 3.10 Å) and 2 Pd at 3.19 Å [icosahedron]", "Pd": "12 Rh (3 at 2.87, 3 at 3.05 and 6 at 3.19 Å) and 4 Y (3 at 3.11 and 1 at 3.14 Å)"}, "lowest_mixture_of_other_formulas": [{"formula": "YRh3", "space_group": "P6_3/mmc", "share_of_atoms": 0.889, "formation_energy_eV_per_atom": -0.598, "structure_is_from": "the Materials Project"}, {"formula": "YPd3", "space_group": "Pm-3m", "share_of_atoms": 0.111, "formation_energy_eV_per_atom": -0.883, "structure_is_from": "the Materials Project"}], "energy_above_that_mixture_meV_per_atom": 59}, "notes_on_the_results": {"notes": ["The magnetic order is undecided, since the lowest states are too close to rank with confidence. DFT often gives a metal weak moments that the real one lacks, so this one's may not be real."]}, "run_times": {"relaxation_and_ground_state": ["The learned potential PET-MAD, first guess at the structure, which DFT may not use (12 atoms): 11 s on 4 vCPUs (AMD EPYC).", "r²SCAN single point, 5 runs (12 atoms): from 20 s (196 k-points, light settings) to 60 s (512 k-points) on 4 vCPUs (Intel Xeon), summing to 3.1 min.", "r²SCAN single point, 8 runs (spin-polarised): from 24 s (12 atoms, 512 k-points) to 3.3 min (24 atoms, 100 k-points, light settings) on 16 vCPUs (Intel Xeon), summing to 12 min.", "r²SCAN relaxation (12 atoms, 196 k-points, spin-polarised, 5 steps): 52 s on 16 vCPUs (Intel Xeon).", "r²SCAN single point with band energies (12 atoms, 512 k-points, bands at 150 k-points, spin-polarised): 50 s on 16 vCPUs (Intel Xeon).", "Together these used 3.7 vCPU-hours."]}}